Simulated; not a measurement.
{"formula": "BaCaTaN3", "space_group": "Cmcm", "property": "Bader charges", "method": {"name": "r²SCAN, with Bader's analysis of the density", "program": "our DFT code", "known_error": "In our tests on over 100 crystals, our DFT code's and VASP's mean charges of an element differed by 0.01 e in the median, and by about 0.3 e at most, in perchlorates, where our DFT code's match a calculation with all the electrons."}, "notes": ["A Bader charge is not an oxidation state: in a salt it's usually smaller, and in an alloy it also counts how the atoms share the space.", "Our own script averages the atoms' charges, and gives any maximum of the density on a bond between two like atoms of a non-metal or metalloid to those atoms.", "The values leave out spin–orbit coupling.", "The remaining notes are on the crystal's structure and ground state.", "The gap in r²SCAN is typically 20 to 30% too narrow, by our tests."], "values": {"mean_charges_e": {"Ba": 1.41, "Ca": 1.44, "Ta": 2.45, "N": -1.77}, "mean_basin_volumes_Å3": {"Ba": 25.9, "Ca": 11.9, "Ta": 10.9, "N": 17.0}}, "structure": {"cell": {"a": 6.022, "b": 11.388, "c": 5.809}, "sites": [["Ba", "4c", 0, 0.2468, 0.25], ["Ca", "4c", 0, 0.9299, 0.25], ["Ta", "4c", 0, 0.5544, 0.25], ["N", "4c", 0, 0.7222, 0.25], ["N", "8e", 0.2766, 0, 0]], "relaxed_in": "r²SCAN", "starting_structure": "a calculated one from the Alexandria database"}, "ground_state": {"method": "r²SCAN", "program": "our DFT code", "energy_above_hull_meV_per_atom": 8, "magnetic_order": "none"}, "run_times": {"this_property": ["Our DFT code, r²SCAN single point with Bader charges (12 atoms, 200 k-points): 17 s on 4 vCPUs (AMD EPYC)."]}}